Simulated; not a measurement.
{"formula": "Cs2S2O8", "space_group": "P2_1/c", "property": "electric field gradients and quadrupole couplings", "method": {"name": "r²SCAN", "program": "dft", "known_error": "In our tests on 74 crystals, 83 quadrupole couplings of various elements lay typically 10% from the measured ones, and within 25% four times in five, though small ones can be far off."}, "notes": ["The gradients are for atoms at rest. Vzz is the tensor's principal value of largest size. A coupling is the size of eQVzz/h, for the isotope's tabulated quadrupole moment Q (Stone, IAEA, INDC(NDS)-0833, 2021). A site's number counts its element's sites in the structure's order.", "The remaining notes are on the crystal's structure and ground state.", "The gap in r²SCAN is typically 20 to 30% too narrow, by our tests."], "caution": "Some of these results are doubtful; see the notes after them.", "structure": {"cell": {"a": 6.466, "b": 8.428, "c": 9.923, "beta": 125.42}, "sites": [["Cs", "4e", 0.0871, 0.1232, 0.354], ["S", "4e", 0.4256, 0.6353, 0.6343], ["O", "4e", 0.2536, 0.5766, 0.6707], ["O", "4e", 0.3097, 0.1448, 0.7264], ["O", "4e", 0.3374, 0.7286, 0.025], ["O", "4e", 0.4117, 0.0184, 0.0231]], "relaxed_in": "r²SCAN", "starting_structure": "a calculated one from the Materials Project"}, "values": {"sites": {"Cs": {"Vzz_1e21_V_per_m2": -2.34, "asymmetry": 0.9, "isotope": "133Cs", "quadrupole_coupling_size_MHz": 0.194, "highest_NQR_line_MHz": 0.038}, "S": {"Vzz_1e21_V_per_m2": 7.72, "asymmetry": 0.09, "isotope": "33S", "quadrupole_coupling_size_MHz": 13.0, "highest_NQR_line_MHz": 6.49}, "O1": {"Vzz_1e21_V_per_m2": 12.1, "asymmetry": 0.43, "Vzz_axis": "towards a neighbouring S", "isotope": "17O", "quadrupole_coupling_size_MHz": 7.52, "highest_NQR_line_MHz": 2.18}, "O2": {"Vzz_1e21_V_per_m2": 12.7, "asymmetry": 0.27, "Vzz_axis": "towards a neighbouring S", "isotope": "17O", "quadrupole_coupling_size_MHz": 7.84, "highest_NQR_line_MHz": 2.32}, "O3": {"Vzz_1e21_V_per_m2": 12.6, "asymmetry": 0.29, "Vzz_axis": "towards a neighbouring S", "isotope": "17O", "quadrupole_coupling_size_MHz": 7.8, "highest_NQR_line_MHz": 2.3}, "O4": {"Vzz_1e21_V_per_m2": 27.1, "asymmetry": 0.91, "Vzz_axis": "towards a neighbouring O", "isotope": "17O", "quadrupole_coupling_size_MHz": 16.8, "highest_NQR_line_MHz": 4.5}}}, "ground_state": {"method": "r²SCAN", "program": "dft", "energy_above_hull_meV_per_atom": 66, "magnetic_order": "none"}, "notes_on_the_results": {"notes": ["By Löwdin's projections, O2's p orbital along the axis of Vzz holds 1.44 electrons, and the two across it 1.75 each on average; O3's p orbital along the axis of Vzz holds 1.44 electrons, and the two across it 1.75 each on average; O4's p orbital along the axis of Vzz holds 1.05 electrons, and the two across it 1.74 each on average. These counts move charge from anions to cations, so they compare only between sites with like neighbours, and to about 0.03 electron. In our tests such counts followed large changes of a gradient, but not always those of about 10%.", "Where the asymmetry is near 1, Vzz's sign and axis say little.", "The remaining notes are on the crystal's structure and ground state.", "Learned potentials relaxed some other structures of this formula and put them higher, and DFT didn't calculate them, so one may still be lower."]}, "run_times": {"this_property": ["r²SCAN single point with electric field gradients (24 atoms, 90 k-points): 10 s on 16 vCPUs (AMD EPYC).", "r²SCAN single point (24 atoms, 90 k-points): 15 s on 16 vCPUs (AMD EPYC).", "Together these used 6.7 vCPU-minutes."]}}